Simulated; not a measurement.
{"formula": "AsTeS2", "space_group": "P1", "property": "electronic permittivity and Born charges", "method": {"name": "HSE06 perturbation theory, with the ions held, on the structure from r²SCAN+rVV10", "program": "dft", "known_error": "In our tests of HSE06 on 19 crystals without moments, the electronic permittivity was typically 2% from the measured one, and at worst 35% too low."}, "notes": ["The indices and the reflectance, at normal incidence, hold well below the gap and above the vibrations, and the polarisability is by Clausius and Mossotti's relation. A single permittivity is a mean over directions, and the single index and the reflectance follow from the mean electronic permittivity. The principal indices are listed lowest first, and the birefringence is their spread.", "Tensors have x along a and y in the plane of a and b, and a Born tensor is that of the atom at its site's listed position, with a row for each direction of the field. An element's sites are numbered in the structure's order.", "The structure's stability wasn't tested in HSE06.", "The values leave out spin–orbit coupling.", "The remaining notes are on the crystal's structure and ground state.", "Without spin–orbit coupling, a narrow gap in r²SCAN+rVV10 of a compound of Sb, Te, Hg or Tl can be too wide as well as too narrow."], "caution": "Some of these results are doubtful; see the notes after them.", "structure": {"cell": {"a": 4.69, "b": 5.939, "c": 8.719, "alpha": 89.66, "beta": 103.19, "gamma": 80.17}, "sites": [["As", "1a", 0, 0, 0], ["As", "1a", 0.5466, 0.5729, 0.9032], ["Te", "1a", 0.1505, 0.0388, 0.4336], ["Te", "1a", 0.3268, 0.5675, 0.4662], ["S", "1a", 0.1591, 0.5255, 0.7042], ["S", "1a", 0.2487, 0.6364, 0.0786], ["S", "1a", 0.58, 0.9339, 0.8266], ["S", "1a", 0.7599, 0.0536, 0.1997]], "relaxed_in": "r²SCAN+rVV10", "starting_structure": "a calculated one from the Alexandria database"}, "values": {"electronic_permittivity": 7.0, "refractive_index": 2.65, "principal_refractive_indices": [2.295, 2.7, 2.908], "birefringence": 0.613, "reflectance_below_the_gap": 0.204, "electronic_polarisability_Å3_per_formula_unit": 18.5, "electronic_permittivity_tensor": [[5.35, 0.51, 0.09], [0.51, 8.37, -0.09], [0.09, -0.09, 7.29]], "born_charges_e": [{"site": "As1", "mean": 1.93, "tensor": [[2.29, -0.67, 0.66], [-0.01, 1.64, 0.28], [-0.31, 0.55, 1.84]]}, {"site": "As2", "mean": 1.83, "tensor": [[2.32, 0.69, -0.61], [-0.05, 1.21, 0.11], [0.44, 0.75, 1.95]]}, {"site": "Te1", "mean": 0.59, "tensor": [[0.06, -0.05, 0.24], [0.12, 0.47, -1.23], [0.74, -0.03, 1.23]]}, {"site": "Te2", "mean": 0.63, "tensor": [[0.06, 0.14, -0.2], [0.21, 0.28, 0.05], [-0.75, -0.04, 1.56]]}, {"site": "S1", "mean": -1.19, "tensor": [[-0.63, -0.35, -0.09], [-0.33, -0.86, 0.62], [-0.37, -0.12, -2.07]]}, {"site": "S2", "mean": -1.42, "tensor": [[-1.7, 1.04, 0.3], [0.32, -1.12, -0.02], [0.66, -0.44, -1.45]]}, {"site": "S3", "mean": -1.4, "tensor": [[-1.77, -1.09, -0.31], [-0.48, -1.14, -0.04], [-0.69, -0.57, -1.3]]}, {"site": "S4", "mean": -0.96, "tensor": [[-0.64, 0.3, 0.01], [0.23, -0.48, 0.23], [0.28, -0.11, -1.76]]}]}, "ground_state": {"method": "r²SCAN+rVV10", "program": "dft", "energy_above_hull_meV_per_atom": 63, "magnetic_order": "none"}, "notes_on_the_results": {"notes": ["Light that passes straight through the layers has indices of 2.306 and 2.700, which differ by 0.394.", "Where the gap without exact exchange is narrow or closed, as it is here, HSE06's electronic permittivity can be far off.", "The remaining notes are on the crystal's structure and ground state.", "The crystal's relaxation moved far from the starting structure.", "Started from a learned potential's guess instead, DFT relaxes the crystal into another form, with space group P1 and 29.14 Å³ per atom, which is 13 meV per atom lower, and which the energy above the hull doesn't count."]}, "run_times": {"this_property": ["HSE06 single point (8 atoms, 40 k-points): 25 s on 16 vCPUs (AMD EPYC).", "HSE06 DFPT permittivity and Born charges with their ground state (8 atoms, 40 k-points, 768-point k-mesh for the field's response in a reduced basis, 1,920-point k-mesh for the sum of the electric susceptibility, 12-point k-mesh for the exact exchange in that response): 50 min on 32 vCPUs (AMD EPYC).", "Together these used 27 vCPU-hours."]}}